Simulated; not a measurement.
{"formula": "ZrCrZn11", "space_group": "C2/m", "property": "altermagnetism and spin splitting", "method": {"name": "r²SCAN", "program": "dft", "known_error": "Its classing of a given order agreed with a second analysis for all 137 antiferromagnets in our tests, so it is as sure as the calculated order and structure."}, "notes": ["The remaining notes are on the crystal's structure and ground state.", "r²SCAN puts the magnetic metals Cr, Fe and Co too low in energy beside many of their compounds, so one that has been made can seem unstable, most of all where that element is among its competing phases.", "r²SCAN can give a metal moments that are too large, or that the real one lacks, and can choose the wrong order."], "structure": {"cell": {"a": 5.147, "b": 12.188, "c": 6.623, "beta": 112.05}, "sites": [["Zr", "2a", 0, 0, 0], ["Cr", "2c", 0, 0, 0.5], ["Zn", "2d", 0, 0.5, 0.5], ["Zn", "4e", 0.25, 0.25, 0], ["Zn", "8j", 0.1052, 0.3933, 0.2119], ["Zn", "8j", 0.1669, 0.1751, 0.3493]], "relaxed_in": "r²SCAN", "starting_structure": "a calculated one from the Alexandria database"}, "values": {"is_altermagnet": false, "largest_spin_moment_within_a_sphere_μB": 3.25}, "ground_state": {"method": "r²SCAN", "program": "dft", "energy_above_hull_meV_per_atom": 57, "magnetic_order": "antiferromagnetic"}, "notes_on_the_results": {"notes": ["In the calculated order, spins are opposed in all of the Cr–Cr pairs at 5.15 Å and in 2/3 at 6.62 Å. The real crystal's pattern can be another.", "It isn't an altermagnet, since a translation takes one spin's atoms to the other's, which makes the two spins' bands the same at every k-point. None of the orders that were searched is one."]}}